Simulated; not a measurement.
{"formula": "Li3Pu2TiS6", "space_group": "C2/m", "property": "magnetic ground state among collinear orders", "method": {"name": "r²SCAN", "program": "dft", "known_error": "On compounds of Ce, Yb and the actinides in our tests, it told rightly whether a magnet has a net moment or is an antiferromagnet in 29 of 41, and gave moments to 30 of 43 that have no magnetic order."}, "notes": ["The moments are spins alone, and a site's is that within a sphere whose radius is about 0.4 of its atom's shortest bond.", "A label such as S1 counts that element's sites, in the structure's order.", "A partly filled 5f shell has several states in r²SCAN, and a calculation can end in one that is up to 0.1 eV per atom above the lowest, with another gap and another ranking of the magnetic orders.", "The moments on plutonium are the spins alone, without the orbital moment, which opposes the spin and is usually as large or larger. The real moments on plutonium, and their order, may be quite different, or they may vanish. With five 5f electrons plutonium's real moment is about 1 μB at most, and with six it is zero, so a larger spin here doesn't mean a larger real moment.", "r²SCAN puts the filled 5f levels of plutonium too high and the empty ones too low, so the real gap may be much wider than r²SCAN's."], "caution": "Some of these results are doubtful; see the notes after them.", "values": {"magnetic_order": "ferromagnetic", "kind_of_order_is_decided_in_this_method": false, "net_moment_μB_per_formula_unit": 11.0, "magnetisation_T": 0.54, "site_moments_μB": {"Pu": 4.7, "Ti": 0.8, "S1": -0.05, "S2": -0.05}, "list_of_orders": [{"order": "parallel spins", "energy_meV_per_magnetic_atom": 0}, {"order": "spins opposed in none of the Pu–Pu pairs at 3.84 Å, none of the Pu–Ti pairs at 3.91 Å and all of the Pu–Pu pairs at 6.50 Å", "energy_meV_per_magnetic_atom": 0.8}, {"order": "spins opposed in 1/4 of the Pu–Pu pairs at 3.84 Å, half of the Pu–Ti pairs at 3.91 Å and half of the Pu–Pu pairs at 6.50 Å", "energy_meV_per_magnetic_atom": 4.4}, {"order": "spins opposed in all of the Pu–Pu pairs at 3.84 Å, all of the Pu–Ti pairs at 3.91 Å and all of the Pu–Pu pairs at 6.50 Å", "energy_meV_per_magnetic_atom": 10.9}, {"order": "Pu opposed to Ti (spins opposed in none of the Pu–Pu pairs at 3.84 Å, all of the Pu–Ti pairs at 3.91 Å and none of the Pu–Pu pairs at 6.50 Å)", "energy_meV_per_magnetic_atom": 113}]}, "structure": {"cell": {"a": 6.654, "b": 11.736, "c": 6.498, "beta": 109.24}, "sites": [["Li", "2a", 0, 0, 0], ["Li", "4g", 0, 0.3534, 0], ["Pu", "4h", 0, 0.1674, 0.5], ["Ti", "2d", 0, 0.5, 0.5], ["S", "4i", 0.2646, 0, 0.7423], ["S", "8j", 0.2301, 0.3475, 0.7454]], "relaxed_in": "r²SCAN", "starting_structure": "a calculated one from the Alexandria database"}, "ground_state": {"method": "r²SCAN", "program": "dft", "energy_above_hull_meV_per_atom": 38}, "notes_on_the_results": {"notes": ["By their coarse meshes of k-points, the list's energies can be several meV off.", "The magnetic order is undecided, since an order that lay near or below parallel spins in rougher runs has no final run on this structure. The values are for the lowest that has one.", "This is the lowest state found from 15 collinear starts. The list's distances and energies, per Pu or Ti atom, are from rougher runs with fewer k-points, on the structure to which parallel spins first relaxed. With the two compared states relaxed and with the full k-points, the best other state of short period (spins opposed in half of the Pu–Pu pairs at 3.84 Å, all of Pu–Ti at 3.91 Å and all of Pu–Pu at 6.50 Å) lies 11.0 meV per Pu or Ti atom higher. An order that turns over less often, as with two layers up and two down, or unevenly, as with one spin in four, lies closer to parallel spins, at +5.6 meV per Pu or Ti atom with the full k-points, but isn't counted as the best other state. The list leaves out further states, from +9.4 up.", "Parallel spins gain 13.0 meV per Pu or Ti atom by a distortion that changes the crystal's symmetry, to which an opposed order led. Much of that gain may come from another filling of the f orbitals, and not from the atoms' moves.", "A distortion to a lower symmetry strains the crystal by up to 1.2% and shifts atoms by up to 0.07 Å, which is averaged out in the structure that is given. Before that averaging, Ti has 6 S at 2.50 to 2.60 Å; Pu has 6 S at 2.74 to 2.80 Å.", "Another order, which lay 0.8 meV per Pu or Ti atom above parallel spins in the rougher runs, has no final run on this state's structure. So their lead may be smaller.", "Its bands and formation energy have no values with spin–orbit coupling, since the run with it ended with other moments than the run without, which may or may not be the coupling's doing.", "The sizes of their spin moments in μB with the coupling, and in brackets without it, are: Pu 4.48 (4.70), Ti 0.71 (0.81), net 8.69 (11.00) per formula unit."]}}